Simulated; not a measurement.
{"formula": "Fe10O11", "space_group": "P-1", "property": "surface energy and band edges", "of": {"face": "(0 0 1)", "terminations": ["O, with Fe at 0.25 Å, O at 0.46 Å and Fe at 0.62 Å beneath it as cut", "O, with Fe at 0.12 Å, O at 0.37 Å, Fe at 0.62 Å, O at 0.80 Å, Fe at 1.08 Å and O at 1.23 Å beneath it as cut"]}, "method": {"name": "r²SCAN+U (U = 2.5 eV on Fe) on a slab", "program": "dft", "known_error": "Magnets with a gap are untested, and on ten faces of other crystals ionisation energies were on average 0.8 eV too low in r²SCAN and 0.4 eV off in HSE06, and up to 1.7 and 1.1 too low. No slab in those tests had a U."}, "notes": ["Those differ slightly, which adds to the error of any difference between the runs, and can by itself fail a check.", "The slab was started in the crystal's magnetic order, and no other was tried at the face.", "The band edges are the crystal's own, and leave out the face's states in the gap, which either side may hold.", "The moments are sizes, for each element's outermost atoms, however deep those lie. Each is within a sphere whose radius is about 0.4 of its atom's shortest bond, so a change in that bond at the face changes the value by that alone.", "The cut breaks 23.0 Fe–O (2.01 to 2.24 Å) bonds per nm², for the two new faces together.", "The slab's two sides differ, so its energy and stress are their means, and any pair of numbers is in the order of the terminations.", "The slab is bare and stoichiometric. A learned potential (PET-OMat) chose its cut and starting positions, from which r²SCAN+U relaxed it, with its middle held. A reconstruction may have been missed.", "The remaining notes are on the crystal's structure and ground state.", "In our tests on oxides, the gap in r²SCAN with a U missed measured ones by 0.5 eV on average, and was about as often too wide as too narrow.", "r²SCAN+U can choose the wrong magnetic order, or give one to a crystal that really has none."], "caution": "Some of these results are doubtful; see the notes after them.", "structure": {"cell": {"a": 6.68, "b": 6.841, "c": 10.635, "alpha": 97.2, "beta": 103.52, "gamma": 108.25}, "sites": [["Fe", "1a", 0, 0, 0], ["Fe", "1b", 0, 0, 0.5], ["Fe", "2i", 0.082, 0.4416, 0.1353], ["Fe", "2i", 0.0914, 0.4642, 0.6416], ["Fe", "2i", 0.1675, 0.9157, 0.2763], ["Fe", "2i", 0.2627, 0.3609, 0.4033], ["Fe", "2i", 0.2736, 0.3484, 0.91], ["Fe", "2i", 0.3529, 0.8157, 0.5495], ["Fe", "2i", 0.369, 0.8248, 0.0515], ["Fe", "2i", 0.4429, 0.2581, 0.6867], ["Fe", "2i", 0.4694, 0.2695, 0.1853], ["O", "2i", 0.027, 0.7178, 0.5485], ["O", "2i", 0.0629, 0.739, 0.0756], ["O", "2i", 0.1321, 0.1843, 0.7024], ["O", "2i", 0.1514, 0.171, 0.1971], ["O", "2i", 0.2378, 0.6537, 0.3366], ["O", "2i", 0.2265, 0.608, 0.8395], ["O", "2i", 0.3184, 0.0856, 0.4675], ["O", "2i", 0.3456, 0.1189, 0.9941], ["O", "2i", 0.397, 0.5294, 0.1183], ["O", "2i", 0.428, 0.5547, 0.6224], ["O", "2i", 0.4785, 0.0094, 0.2516]], "relaxed_in": "r²SCAN+U (U = 2.5 eV on Fe)", "starting_structure": "a calculated one from the Materials Project", "slab": {"atoms": 252, "thickness_A": 30.3, "surface_cell": {"a": 6.68, "b": 13.21, "gamma": 79.6}}}, "values": {"mean_surface_energy_J_per_m2": 0.94, "ionisation_energy_eV": [4.44, 4.41], "electron_affinity_eV": [3.23, 3.19], "empty_surface_states_below_conduction_bottom_eV": 0.33, "mean_tensile_surface_stress_averaged_over_directions_N_per_m": 0.8, "outer_atoms_move_out_from_slab_middle_A": [{"O": -0.18}, {"O": {"least": -0.12, "greatest": 0.06}}], "moment_within_spheres_of_topmost_atoms_μB": [{"Fe": 3.19}, {"Fe": {"least": 3.17, "greatest": 3.7}}], "their_moment_within_spheres_in_the_crystal_μB": [{"Fe": 3.9}, {"Fe": 3.94}]}, "ground_state": {"method": "r²SCAN+U", "program": "dft", "energy_above_hull_meV_per_atom": 41, "magnetic_order": "antiferromagnetic"}, "notes_on_the_results": {"notes": ["HSE06 wasn't run on this slab, and so gives no band edges, but it gives the crystal a gap of 1.69 eV.", "In the slab's middle, the orbitals that have a U started from the crystal's own filling. Near its faces they went on from a thinner slab's, which had started from that too. The free atoms were slightly shaken. Some or all of the outer Fe ions ended in another filling than the crystal's. The outer ions' other fillings weren't searched, and one may lie lower.", "The remaining notes are on the crystal's structure and ground state.", "The lowest calculated mixture of competing phases rests on the fitted energy of Fe, with which that metal's compounds are usually off by 0.1 eV for each of its atoms, and seldom by over 0.3. Alloys and other metal-rich compounds of Fe are left out in r²SCAN+U, and one of them might lower the mixture."]}, "run_times": {"this_property": ["The learned potential PET-OMat, first guess at the structure, which DFT may not use (84 atoms): 9 s on 4 vCPUs (Intel Xeon).", "The learned potential PET-OMat, screening and relaxations of candidate slabs, 6 runs: from 10 s (at most 96 atoms) to 8.7 min (at most 185 atoms, 6 faces) on 16 vCPUs (AMD EPYC), summing to 22 min.", "r²SCAN+U single point, 2 runs (252 atoms, spin-polarised, cell with vacuum): 30 min (15 k-points) and 59 min (6 k-points) on 32 vCPUs (Intel Xeon).", "r²SCAN+U single point, 3 runs (spin-polarised): from 29 s (84 atoms, 18 k-points) to 15 min (168 atoms, 15 k-points, cell with vacuum) on 16 vCPUs, summing to 19 min.", "r²SCAN+U relaxation in a fixed cell, 2 runs (spin-polarised, cell with vacuum): 61 min (168 atoms, 6 k-points, 9 steps) and 85 min (252 atoms, 8 k-points, 10 steps) on 32 vCPUs (Intel Xeon).", "r²SCAN+U relaxation in a fixed cell, 2 runs (84 atoms, spin-polarised, 6 steps): 9.3 min (18 k-points) and 30 min (60 k-points) on 16 vCPUs (Intel Xeon).", "r²SCAN+U single point with band energies (252 atoms, 15 k-points, bands at 17 k-points, spin-polarised, cell with vacuum): 55 min on 32 vCPUs (Intel Xeon).", "r²SCAN+U single point with band energies, 2 runs (84 atoms, bands at 1 k-point, spin-polarised): 22 s (6 k-points) and 28 s (12 k-points) on 16 vCPUs (AMD EPYC).", "r²SCAN+U single point, with its SCF unconverged, 4 runs (252 atoms, 4 k-points, spin-polarised, cell with vacuum): 2.5 to 4.0 h each on 32 vCPUs, summing to 12 h.", "r²SCAN+U single point, out of memory, 2 runs (252 atoms, 4 k-points, spin-polarised, cell with vacuum): 54 to 67 s each on 32 vCPUs (Intel Xeon).", "r²SCAN+U relaxation in a fixed cell, with its SCF unconverged, 2 runs (168 atoms, 4 k-points, spin-polarised, cell with vacuum): 53 to 87 min each on 32 vCPUs (Intel Xeon).", "r²SCAN+U relaxation in a fixed cell, out of memory (168 atoms, 4 k-points, spin-polarised, cell with vacuum): 17 s on 32 vCPUs (AMD EPYC).", "HSE06 single point with band energies (84 atoms, 6 k-points, bands at 3 k-points, spin-polarised): 3.8 min on 32 vCPUs (AMD EPYC).", "PBEsol+U single point, 2 runs (84 atoms, 4 k-points, spin-polarised): 28 to 32 s each on 16 vCPUs (AMD EPYC).", "PBEsol+U search for the lowest filling of the orbitals (84 atoms, 4 k-points, spin-polarised, light settings): 14 min on 16 vCPUs (AMD EPYC).", "HSE06 single point with band energies (84 atoms, 6 k-points, bands at 3 k-points, spin-polarised): 3.5 h on 32 vCPUs (AMD EPYC).", "Together these used 764 vCPU-hours.", "These runs were for 4 cuts of its faces together."]}}